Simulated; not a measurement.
{"formula": "Pd2PtSb", "space_group": "P4/mmm", "property": "optical response and colour of a metal", "method": {"name": "r²SCAN", "program": "dft", "known_error": "In our tests on 21 metals, its reflectance near 633 nm missed the measured one by 4 percentage points in the median, but by 19 to 28 in copper, TiN and AuAl₂, and in an earlier test by 38 in VN."}, "notes": ["The spectrum is that of independent particles, without local fields or spin–orbit coupling. The free electrons' damping isn't calculated, but taken as 0.1 eV. The transitions between bands are smeared by 0.1 eV, and their lifetimes, which would smooth peaks and dips, are left out.", "A reflectance is a flat surface's at normal incidence, and the colour is that of its mirror reflection in daylight. They and ε are means over polarisations. The film is free-standing and has that mean ε, and the sunlight is AM1.5G. The sphere is far smaller than the wavelength, and a value for a range is a mean over photon energy.", "The lowest plasmon is taken as the first energy at which ε₁ rises through zero with an ε₂ under 2, or under 5 if that zero is sharp. The strongest peak of energy loss can lie far higher. Over 8 eV ε₁ often grazes zero, so the plasmon can be many eV wide, and another zero could have counted. Its energy hasn't been tested against measurement."], "structure": {"cell": {"a": 4.018, "c": 4.055}, "sites": [["Pd", "2e", 0, 0.5, 0.5], ["Pt", "1a", 0, 0, 0], ["Sb", "1c", 0.5, 0.5, 0]], "relaxed_in": "r²SCAN", "starting_structure": "a calculated one from the Alexandria database"}, "values": {"unscreened_plasma_energy_of_free_electrons_eV": 4.79, "least_unscreened_plasma_energy_over_polarisations_eV": 3.95, "polarisation_of_plasmon_and_onset": "across c", "lowest_plasmon_eV": 13.83, "interband_onset_eV": null, "reflectance_percent": {"450 nm": 59, "550 nm": 63, "633 nm": 63, "650 nm": 63}, "permittivity_at_633_nm": {"ε1": 4.3, "ε2": 41}, "interband_ε2": {"0.5 eV": 23, "0.75 eV": 16, "1 eV": 17, "1.25 eV": 12, "1.5 eV": 14, "2 eV": 39, "3 eV": 14, "5 eV": 8.1}, "colour_CIELAB": {"L*": 83, "a*": -1, "b*": 3, "C*": 3}, "sunlight_absorbed_by_an_opaque_piece_percent": 42, "daylight_through_a_10_nm_film_percent": 13, "width_of_hyperbolic_range_eV": 0.0, "absorption_of_a_small_sphere_in_water_um2_per_um3": {"400 to 700 nm": 12, "700 to 1350 nm": 4.5}, "mean_interband_ε2_from_800_to_2500_nm": 15}, "ground_state": {"method": "r²SCAN", "program": "dft", "energy_above_hull_meV_per_atom": 86, "magnetic_order": "none"}, "notes_on_the_results": {"notes": ["The free electrons' plasma energy is 4.79 eV (5.2 across c and 3.9 along c). The plasmon is given for light polarised across c, where the crystal conducts best. That polarisation's ε₁ first rises through zero at 1.21 eV, but with an ε₂ of 15 that is too damped to count as a plasmon. The lowest zero that is sharp, or has little loss, is the plasmon at 13.83 eV.", "Up to 8 eV, the mean ε₂ of the transitions between bands has a local peak of 42 at 1.9 eV. For light polarised across c, the ε₂ of the transitions between bands is already over 1 at 0.3 eV, the lowest energy that is looked at, so no onset is given. A clear window, in which it stays under 1 just above the plasmon, is looked for only where the plasmon lies under 5 eV.", "At 633 nm, depending on the polarisation, it reflects 62% across c and 66% along c, a contrast of 4 points.", "Between 0.5 and 5 eV, a small sphere of it in water absorbs with its most prominent peak at 1.24 eV, where its cross-section for each volume is 6.8 μm² per μm³ and ε is 1.5 + 14i for the polarisation that absorbs most. By 5 eV that cross-section has risen further, to 55. The sphere's plasmon needs ε₁ near −3.5 and a small ε₂.", "From 5.01 eV to 5.45 eV, ε₁ is negative for one polarisation and positive for another, and that is the widest of several such stretches. But to count as hyperbolic it has to be larger in size than ε₂ in both, and no such range is 0.05 eV wide. Within that stretch it comes nearest at 5.18 eV, where ε is 0.42 + 8.2i across c and −0.36 + 7.3i along c."]}, "run_times": {"this_property": ["r²SCAN single point with independent-particle optics (4 atoms, 896 k-points, 448-point k-mesh for the optics, 73 bands, k·p interpolation between the k-points): 39 s on 4 vCPUs (AMD EPYC)."]}}